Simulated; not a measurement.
{"formula": "PdCrO2", "space_group": "R-3m", "property": "the elastic constants, and the bulk, shear and Young's moduli, in a hybrid", "method": {"name": "small strains in a hybrid, starting from the crystal as relaxed in r²SCANh", "program": "dft", "run_in": "r²SCANh", "by_quantity": ["bulk modulus: r²SCANh, Hill's mean"], "in_general": "The crystal is strained slightly along each independent direction, in the hybrid that relaxed it and its own magnetic order. Each cell's atoms are relaxed on a coarse k-mesh, and r²SCAN's change of stress on a fine one corrects for that, except in a magnetic or correlated insulator, or where a strain nearly closes r²SCAN's gap. The moduli are Hill's means at 0 K. The DFT code relaxes the crystal and each strained cell's atoms, and gives the stresses. Our own scripts combine them and fit the constants.", "caveats": ["Those differ slightly, which adds to the error of any difference between the runs, and can by itself fail a check."]}, "caution": "Some of these results are doubtful; see the notes after them.", "values": {"bulk_modulus_in_GPa": 196, "shear_modulus_in_GPa": 78, "Young's_modulus_in_GPa": 206}, "structure": {"cell": {"a": 2.923, "c": 18.057}, "sites": [["Pd", "3a", 0, 0, 0], ["Cr", "3b", 0, 0, 0.5], ["O", "6c", 0, 0, 0.1107]], "relaxed_in": "r²SCANh", "starting_structure": "a calculated one from the Materials Project"}, "notes_on_the_results": {"notes": ["The DFT code strained the relaxed crystal in r²SCANh. Its largest moment is 2.39 μB. Its stresses are corrected for a coarse k-mesh by runs of r²SCAN. r²SCAN has next to no gap there, so a second coarse mesh checks that correction. With unscreened exchange a metal's shear constants may be further off.", "Elastic constants in GPa (atoms relaxed under strains of about 2%, x along a and y in the plane of a and b, averaged over magnetic domains): C₁₁ = 273, C₁₂ = 107, C₁₃ = 136, C₃₃ = 576, C₄₄ = 49.6, C₁₄ = −5.3.", "A polycrystal, by Hill's mean: bulk modulus 196 GPa, shear modulus 77.9 GPa, Young's modulus 206 GPa, Poisson's ratio 0.32.", "With 36 k-points on the coarse mesh in place of 24, the bulk and shear moduli are 196 and 73.9 GPa, and single strains' stiffnesses move by up to 14%.", "Held at r²SCANh's lattice and not its own, and with its atoms relaxed, r²SCAN gives a bulk modulus of 194 GPa and a shear modulus of 71.1 GPa."], "on_the_method": {"caveats": ["The DFT code strained the relaxed crystal in r²SCANh. Its largest moment is 2.39 μB. Its stresses are corrected for a coarse k-mesh by runs of r²SCAN.", "r²SCAN has next to no gap there, so a second coarse mesh checks that correction. With unscreened exchange a metal's shear constants may be further off.", "With 36 k-points on the coarse mesh in place of 24, the bulk and shear moduli are 196 and 73.9 GPa, and single strains' stiffnesses move by up to 14%."]}}, "run_times": {"this_calculation": ["r²SCAN relaxation in a fixed cell for the elastic constants, 9 runs (16 atoms, 891 k-points, spin-polarised): from 1.9 min (3 steps) to 5.5 min (5 steps) on 16 vCPUs (AMD EPYC), summing to 35 min.", "r²SCANh relaxation in a fixed cell for the elastic constants, 9 runs (16 atoms, 24 k-points, spin-polarised): from 2.4 min (3 steps) to 5.8 min (4 steps) on 16 vCPUs (AMD EPYC), summing to 32 min.", "r²SCAN single point for the elastic constants, 17 runs (16 atoms, spin-polarised): from 5 s (24 k-points) to 10 s (36 k-points) on 4 vCPUs (AMD EPYC), summing to 1.9 min.", "r²SCAN single point for the elastic constants, 9 runs (16 atoms, 891 k-points, spin-polarised): 42 s to 1.8 min each on 16 vCPUs (AMD EPYC), summing to 9.5 min.", "r²SCANh single point for the elastic constants, 8 runs (16 atoms, 36 k-points, spin-polarised): 84 s to 2.2 min each on 16 vCPUs (AMD EPYC), summing to 14 min.", "Together these used 24 vCPU-hours."]}}